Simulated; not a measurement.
{"formula": "Mg3Al4", "space_group": "R-3m", "property": "plasma frequency and Fermi velocity", "method": {"name": "r²SCAN", "program": "The DFT code and BoltzTraP2 26.3.1", "known_error": "In our tests on 28 metals, its plasma frequencies missed the measured ones by 13% in the median and were mostly too high, most of all in the magnets Fe and FeSn, at 1.7 and 2.6 times the measured."}, "notes": ["BoltzTraP2 interpolated the bands from 1175 irreducible k-points. The sums over the Fermi surface are at 300 K, without spin–orbit coupling. The plasma frequency is Drude's, unscreened. All electrons are taken to have one mean free path λ, which isn't calculated. Correlations that make electrons heavier are left out."], "values": {"plasma_frequency_eV": 7.56, "rms_fermi_velocity_1e5_m_per_s": 11.5, "resistivity_times_mean_free_path_1e-16_ohm_m2": 10.3, "lowest_plasma_frequency_eV": 6.75, "highest_plasma_frequency_eV": 7.93, "resistivity_times_mean_free_path_along_best_axis_1e-16_ohm_m2": 9.53, "resistivity_times_mean_free_path_along_worst_axis_1e-16_ohm_m2": 12.5}, "structure": {"cell": {"a": 4.656, "c": 21.553}, "sites": [["Mg", "3a", 0, 0, 0], ["Mg", "6c", 0, 0, 0.4309], ["Al", "6c", 0, 0, 0.1701], ["Al", "6c", 0, 0, 0.2987]], "relaxed_in": "r²SCAN", "starting_structure": "a calculated one from the Open Quantum Materials Database"}, "ground_state": {"method": "r²SCAN", "program": "dft", "energy_above_hull_meV_per_atom": 98, "magnetic_order": "none"}, "notes_on_the_results": {"notes": ["The plasma frequency is 7.93 eV in the ab plane and 6.75 along c, with a root mean square of 7.56. On their own k-mesh, these sums have 0.32 states per eV and atom at the Fermi level.", "The resistivity times λ is 9.53 × 10⁻¹⁶ Ω m² in the ab plane and 12.5 along c, with a harmonic mean of 10.3."]}, "run_times": {"this_property": ["r²SCAN single point with band energies, 2 runs (7 atoms, 392 k-points): 9 s (bands at 72 k-points) and 14 s (bands at 168 k-points) on 4 vCPUs (Intel Xeon).", "r²SCAN single point with band energies, 5 runs (7 atoms, 392 k-points): from 6 s (bands at 320 k-points) to 13 s (bands at 1,175 k-points) on 16 vCPUs (Intel Xeon), summing to 40 s.", "BoltzTraP2, band interpolation and Boltzmann transport, 4 runs (7 atoms, 7 bands): from 15 s (72 irreducible k-points) to 20 s (1,175 irreducible k-points) on 4 vCPUs (AMD EPYC), summing to 71 s.", "Together these used 17 vCPU-minutes."]}}